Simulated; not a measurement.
{"formula": "MgS", "space_group": "F-43m", "property": "the band gap as a Kohn–Sham gap plus an explicit derivative discontinuity", "method": {"name": "the GLLB-SC potential, starting from the crystal as relaxed in r²SCAN", "program": "GPAW 26.7.0", "run_in": "GLLB-SC", "in_general": "Kuisma and colleagues' potential (2010) models exact exchange, and jumps when an electron is added. It runs self-consistently on the ground state's structure, in any antiferromagnetic order, without spin–orbit coupling. Against measured gaps (Tran and Blaha's list, 2017), at measured cells, ours err by 0.35 eV without bias for 29 common s–p semiconductors. They average 0.8 eV too high for 19 wide-gap insulators, and 0.9 too low for four copper(I) compounds. GPAW gives the levels and the discontinuity, and our own scripts find the band edges. Any check in JDFTx uses pseudopotentials from an atomic solver of our own, since it can't read GPAW's files."}, "structure": {"cell": {"a": 5.663}, "sites": [["Mg", "4a", 0, 0, 0], ["S", "4c", 0.25, 0.25, 0.25]], "relaxed_in": "r²SCAN", "starting_structure": "a calculated one from the Open Quantum Materials Database"}, "values": {"band_gap_in_GLLB-SC_in_eV": 6.32, "excess_of_the_least_direct_gap_over_the_band_gap_in_GLLB-SC_in_eV": 0}, "notes_on_the_results": {"notes": ["Band gap in GLLB-SC, by GPAW, on the structure that r²SCAN gave: 6.32 eV, direct, at Γ.", "The Kohn–Sham levels lie 4.28 eV apart, and the derivative discontinuity raises the empty ones by 2.05 eV.", "Band gap in r²SCAN itself, by our DFT code in the ground state: 4.14 eV, direct, at Γ."]}, "run_times": {"this_calculation": ["GPAW, GLLB-SC ground state and band-edge search (2 atoms, 6×6×6 k-mesh): 17 s on 16 vCPUs (AMD EPYC)."]}}